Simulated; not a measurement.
{"formula": "K2AgAs3Se6", "space_group": "P2_1/c", "property": "point defect", "of": {"defect": "Se vacancy", "site": ["Se", "4e", 0.0889, 0.2234, 0.056]}, "method": {"name": "HSE06 supercell at one k-point, with the atoms held where r²SCAN+rVV10 left them after a search in PBEsol, and corrected for its size", "program": "VASP 6.6.1, with our DFT code for the band gap and the permittivities, and pydefect 0.10.1 for the correction", "known_error": "Seven anion vacancies' levels were 0.5 eV from measured ones on average."}, "notes": ["Only the nearest neighbours are listed, so longer bonds may be left out.", "The remaining notes are on the crystal's structure and ground state.", "r²SCAN+rVV10 puts Cu's and Ag's filled d levels too high, so such a compound's gap is typically 0.6 to 1.1 eV too narrow, and can close."], "caution": "Some of these results are doubtful; see the notes after them.", "structure": {"cell": {"a": 12.598, "b": 7.504, "c": 17.93, "beta": 127.96}, "sites": [["K", "4e", 0.0846, 0.1175, 0.2399], ["K", "4e", 0.2813, 0.6331, 0.6133], ["Ag", "4e", 0.0266, 0.0097, 0.4269], ["As", "4e", 0.2816, 0.0919, 0.6575], ["As", "4e", 0.3341, 0.558, 0.3699], ["As", "4e", 0.3863, 0.169, 0.5066], ["Se", "4e", 0.0889, 0.2234, 0.056], ["Se", "4e", 0.1527, 0.6924, 0.229], ["Se", "4e", 0.2158, 0.0943, 0.9196], ["Se", "4e", 0.2522, 0.5844, 0.959], ["Se", "4e", 0.3839, 0.2098, 0.8142], ["Se", "4e", 0.4582, 0.2426, 0.6644]], "relaxed_in": "r²SCAN+rVV10", "starting_structure": "a measured one from the Crystallography Open Database"}, "values": {"host_band_gap_eV": 2.14, "stable_charges": [2, 1, 0], "further_charges_may_be_stable": true, "transition_levels": [{"charges": "+2/+1", "above_valence_band_eV": 0.1, "below_conduction_band_eV": 2.03}, {"charges": "+1/0", "above_valence_band_eV": 0.82, "below_conduction_band_eV": 1.31}]}, "ground_state": {"method": "r²SCAN+rVV10", "program": "our DFT code", "energy_above_hull_meV_per_atom": 0, "magnetic_order": "none"}, "notes_on_the_results": {"notes": ["Charges from +2 to 0 were calculated, in a supercell of 96 atoms whose images lie 14.7 Å apart. There, at one mean-value k-point, away from Γ, VASP relaxed nine defect structures with PBEsol, and then, with r²SCAN+rVV10, the best at each charge that the defect held. A relaxation stops, often at its first step in the second functional, once it is predicted to gain under 4 meV more in the first or 8 meV in the second, and that gain is counted. One that runs out of steps may have up to 50 meV left. The size correction (after Kumagai and Oba) uses a static permittivity of 8.9 to 11.8 by axis. Of three sites it is on the one that is lowest at a charge of +2, by 0.07 and 0.25 eV in PBEsol. Its other charges were started only there, and on another site its levels may differ. Of the six sites that Se has, only three were calculated.", "VASP then ran HSE06 on three of the defect's structures and on the perfect cell, with the atoms held. Those are the states that were stable in r²SCAN or might become so, and the hybrid hasn't tested any other charge. The valence-band top is the perfect cell's highest level, moved by r²SCAN's step from its k-point to the true top, and the gap of 2.1 eV is HSE06's by our DFT code.", "As the Fermi level rises through the gap, the defect's charge seems to go from +2 to +1, then 0. (+2/+1) lies 0.10 eV above the valence-band top and 2.03 eV below the conduction-band bottom. (+1/0) lies 0.82 eV above the valence-band top and 1.31 eV below the conduction-band bottom. No negative state was found to be stable in the gap.", "Counting from the valence-band top, the study from r²SCAN+rVV10's energies, in the same gap, has (+2/+1) at 0.12 eV; (+1/0) at 0.69 eV. Not all of that study's levels are settled.", "At a charge of +2, one As atom nearby moves 1.0 Å away from the site, and then has 2 Se at 2.34 to 2.38 Å. At a charge of +1, with one unpaired electron and 65% of the atoms' spin on one As, its nearest As (at first 2.39 Å away) moves about 0.05 Å inwards, and its 2 nearest Ag (at first 2.72 to 2.78 Å away) move about 0.4 Å outwards. At a charge of 0, its nearest As (at first 2.39 Å away) moves by under 0.05 Å on average, and its 2 nearest Ag (at first 2.72 to 2.78 Å away) move about 0.3 Å inwards.", "No run was made at a negative charge, since the search stops where PBEsol shows no level of the defect's own for more electrons, so such a state isn't ruled out. That near the valence-band top, and at so high a charge, (+2/+1) may not lie in the gap at all, given the error of the correction for the cell's size.", "The study in r²SCAN has these doubts, which the hybrid hasn't tested. A separate search, for the crystal's doping limits, found this defect lower, with a formation energy at the valence-band top of 2.80 eV at a charge of −1 and 4.51 eV at −2, though perhaps on another site. So a stable charge or a level may be missing or wrong here."]}, "run_times": {"this_property": ["Our DFT code, r²SCAN single point, 2 runs (48 atoms): 25 s (12 k-points) and 40 s (32 k-points) on 16 vCPUs (Intel Xeon).", "Our DFT code, r²SCAN single point with band energies, 4 runs (48 atoms): from 31 s (18 k-points, bands at 4 k-points) to 2.2 min (12 k-points, bands at 55 k-points) on 16 vCPUs, summing to 5.6 min.", "Our DFT code, HSE06 single point with band energies (48 atoms, 4 k-points, bands at 3 k-points): 1.8 h on 32 vCPUs (Intel Xeon).", "Our DFT code, r²SCAN DFPT Γ-point phonons, permittivity and Born charges with their ground state (48 atoms, 12 k-points, further k-points of its own for the field's response): 22 min on 16 vCPUs (Intel Xeon).", "pydefect, finite-size charge corrections, 10 runs: 2 to 3 s each on 4 vCPUs, summing to 22 s.", "Its runs, timed or not, include those on the perfect crystal, and the semilocal search for the defect's structures."]}}